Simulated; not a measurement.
{"formula": "Cr2O3", "space_group": "R-3c", "property": "the elastic constants, and the bulk, shear and Young's moduli", "method": {"name": "small strains, starting from the crystal as relaxed in PBE+U (U = 2.8 eV on Cr)", "program": "our DFT code", "run_in": "PBE+U", "as_run": ["Our DFT code strained the relaxed crystal, in PBE+U."], "in_general": "The cell is strained slightly along each independent direction, its atoms are relaxed, and the elastic constants are read from the stresses, in the ground state's own method and magnetic order. The moduli are Hill's means for a dense polycrystal at 0 K. They say how a perfect crystal gives at first, and nothing of when it yields or breaks. Our DFT code, VASP or ABINIT gives the forces and stresses, and our own scripts fit the constants to them. Outside our DFT code they also relax the atoms, and they correct VASP's stress for its cutoff."}, "notes": ["Our DFT code strained the relaxed crystal, in PBE+U."], "values": {"bulk_modulus_in_GPa": 205, "shear_modulus_in_GPa": 109, "Young's_modulus_in_GPa": 277}, "structure": {"cell": {"a": 5.025, "c": 13.749}, "sites": [["Cr", "12c", 0, 0, 0.1522], ["O", "18e", 0.3042, 0, 0.25]], "relaxed_in": "PBE+U (U = 2.8 eV on Cr)", "starting_structure": "a measured one from the Crystallography Open Database"}, "notes_on_the_results": {"notes": ["Elastic constants in GPa (atoms relaxed under strains of about 1%, x along a and y in the plane of a and b): C₁₁ = 332, C₁₂ = 135, C₁₃ = 150, C₃₃ = 313, C₄₄ = 140, C₁₄ = −17.9.", "A polycrystal, by Hill's mean: bulk modulus 205 GPa, shear modulus 109 GPa, Young's modulus 277 GPa, Poisson's ratio 0.28."]}, "run_times": {"this_calculation": ["Our DFT code, PBE+U relaxation in a fixed cell for the elastic constants, 4 runs (10 atoms, 6×6×6 k-mesh, spin-polarised, 4 steps): 20 to 86 s each on 16 vCPUs, summing to 2.9 min.", "Our DFT code, PBE+U relaxation in a fixed cell for the elastic constants (10 atoms, 6×6×6 k-mesh, spin-polarised, 2 steps): 24 s on 4 vCPUs (Intel Xeon).", "Together these used 48 vCPU-minutes."]}}